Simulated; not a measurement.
{"property": "adsorption energy", "adsorbate": "B2H6", "adsorbate_name": "diborane", "adsorbate_formula": "H6B2", "surface": "bare Pd(111)", "series": ["Adsorption of B2H6 on the close-packed faces of bare metals, changing the metal"], "definition": "The energy of the slab with one adsorbate, less those of the relaxed clean slab and the free adsorbate, so that a negative one means binding. It has no zero-point, thermal or spin–orbit term.", "method": "Plane-wave PAW DFT, with a dipole correction and Gaussian smearing of 0.2 eV, extrapolated to none. r²SCAN+rVV10 relaxed the slabs at a cutoff of 570 eV with a shifted 2×2 mesh, and their energies are single points with a shifted 3×3 mesh. rev-vdW-DF2, vdW-DF2 and RPBE each relaxed the lowest structure and its references again, with no search of its own (so a looser form may be lower in it) and with the slab scaled to its own lattice, at 510 eV (570 for vdW-DF2). The free adsorbate is in a box, at Γ with 0.01 eV of smearing. The DFT code's cutoffs are the middle of a smooth edge, and its single points have its search for lower electronic states. The slab's runs have no spin, though r²SCAN+rVV10 would lower the clean one's free energy at this smearing by 0.43 eV by making it magnetic, which is probably an artefact.", "slab": "The slab was cut from the bulk crystal, with 4 atomic layers. The lowest 2 are held at the bulk's places. Its cell has 64 Pd, and one adsorbate on one side, which is 0.95 per nm².", "search": "The learned potential PET-MAD with D3 and another learned potential proposed poses from 240 starts and 48 further moves. DFT took a few steps in 13 trials, and went on to relax 4. The search was for the whole molecule, and didn't look for its reactions, whose products may lie much lower. Starts were put in contact, so a barrier may lie between the gas and a structure here.", "known_errors": "Against 16 measured energies of NH₃ and small organic molecules on Cu, Ag, Au and Pt, r²SCAN+rVV10 failed our check. It missed them by 0.22 eV on average (31% of their mean), always binding too strongly, and changes between like cases by 0.22 eV (42%). The other methods' errors in the energies were 11% in rev-vdW-DF2, 34% in vdW-DF2 and 55% in RPBE (4 cases). None of those adsorbates had B. Against the RPA on its own structures, on Cu, Ru, Mo and TiN, r²SCAN+rVV10 bound molecules more strongly by 0.42 eV on average (44%, in 38 cases), and atoms and radicals by 0.45 eV (12%, in 17). rev-vdW-DF2 did so by 21% and 13%. In 70 random cases, two searches that were at least as thorough as this one differed by over 0.05 eV in five (by up to 1.2 eV, or about 50%), and in a sixth only one of them found a minimum with the molecule whole. So a lower structure is missed in a few per cent or more. In 25 cases, 1.3 to 2 times the area moved the energy by 0.02 eV on average (1%), and 0.19 at most. On ten metallic faces two more held layers moved CO's and O's energies by 0.06 eV on average (2%), and by 0.13 at most.", "adsorption_energy_eV": {"r²SCAN+rVV10": -0.91, "rev-vdW-DF2": -0.7, "vdW-DF2": -0.31, "RPBE": 0.1}, "agreement": "The functionals disagree on the sign, which is negative only in r²SCAN+rVV10, rev-vdW-DF2 and vdW-DF2. They span 1.01 eV, or 111% of r²SCAN+rVV10's value.", "lower_product_from_another_start": {"about": "So in r²SCAN+rVV10 the whole adsorbate is at best metastable. The barrier to this wasn't calculated and may be high, and other products may lie lower.", "binding": "It is split into B2H5 (bonded to the surface's Pd) and H (bonded to the surface's Pd). Within the adsorbate 2 B–H bonds opened.", "energy_from_the_same_zero_eV": {"r²SCAN+rVV10": -2.3, "rev-vdW-DF2": -1.93, "vdW-DF2": -0.44, "RPBE": -0.94}}, "in_r²SCAN+rVV10": {"geometry": {"about": "A bond here is a distance within 0.4 Å of the sum of two covalent radii, or 0.3 Å with H.", "binding": "2 of its H are each bonded to 1 Pd of the surface; 2 of its B are each bonded to 1 Pd of the surface.", "bonds_to_the_surface": {"adsorbate H (which had bonds to 1 B) to surface Pd": {"ang": [1.77, 1.77], "bond_index_ICOBI": [0.12, 0.12]}, "adsorbate B (which had bonds to 4 H) to surface Pd": {"ang": [2.35, 2.35], "bond_index_ICOBI": [0.24, 0.24]}}, "height_of_its_lowest_B_over_the_outermost_Pd_ang": 2.32, "its_most_changed_bonds_free_and_adsorbed_ang": {"B–H": [[1.188, 1.272], [1.188, 1.272], [1.313, 1.348], [1.313, 1.348]]}, "largest_move_in_the_slab_but_for_H_ang": {"Pd": 0.1}, "shortest_distance_to_its_periodic_images_ang": 7.96}, "parts_of_the_energy_eV": {"straining_the_slab": 0.07, "straining_the_adsorbate": 0.42, "joining_the_two_in_those_shapes": -1.4}, "rVV10's_term_within_the_whole_eV": -0.34, "bader_charges_e": {"net_on_the_adsorbate's_atoms": 0.05, "at_its_closest_bonds_before_and_after": {"adsorbate H (which had bonds to 1 B)": [-0.61, -0.49], "adsorbate B (which had bonds to 4 H)": [1.89, 1.74], "surface Pd": [-0.03, 0.01]}}, "dipole_of_the_free_adsorbate_debye": 0.0, "work_function_clean_and_covered_eV": [5.33, 4.95], "d_band_centre_of_the_clean_site_from_the_fermi_level_eV": {"Pd": -1.82}, "other_relaxed_structures": [{"binding": "2 of its H are each bonded to 1 Pd of the surface; 1 of its B is bonded to 3 Pd of the surface.", "closest_bonds": ["adsorbate H (which had bonds to 1 B) to surface Pd, 1.68 Å", "adsorbate H (which had bonds to 1 B) to surface Pd, 1.69 Å"], "energy_from_the_same_zero_eV": -0.87}], "structure": {"about": "In Å, from the slab's nearest atom, with z along the outward normal.", "cell_ang": [[11.004, 0.0, 0.0], [-5.502, 9.529, 0.0], [0.0, 0.0, 28.0]], "adsorbate": ["B 1.59 1.75 2.23", "H 2.52 1.92 2.96", "H 1.84 0.58 1.61", "H 1.06 2.78 1.70", "B 0.71 0.20 2.23", "H -0.45 0.14 1.71", "H 0.54 1.33 2.91", "H 1.02 -0.68 2.96"], "nearest_atoms_of_the_slab": ["Pd 0.00 0.00 0.00", "Pd 1.42 2.45 0.00", "Pd 2.80 0.02 -0.11", "Pd 0.01 4.82 -0.10", "Pd -2.75 0.03 -0.10", "Pd -1.39 2.44 -0.11", "Pd 2.79 4.82 -0.10", "Pd -1.36 -2.37 -0.10", "Pd 4.18 2.42 -0.09", "Pd 1.41 -2.38 -0.09"]}}, "as_the_other_functionals_relaxed_it": {"rev-vdW-DF2": {"lattice_longer_by_percent": 0.6, "bond_from_its_H_to_Pd_ang": 1.8}, "vdW-DF2": {"lattice_longer_by_percent": 5.1, "binding": "Its H is near enough to the surface's Pd for a long or partial bond.", "distance_from_its_H_to_Pd_ang": 2.34}, "RPBE": {"lattice_longer_by_percent": 2.3, "bond_from_its_H_to_Pd_ang": 1.86}}, "orbital_levels_from_the_vacuum_eV": {"about": "An empty level within 1.2 eV of the vacuum is left out.", "r²SCAN+rVV10": {"free_adsorbate": {"highest_filled": -8.14, "lowest_empty": -1.6}}}, "runs_below": "They are those on the slab with its adsorbate, and any that ran out of memory. The references' had like inputs, and are left out with their warnings. The first steps were stopped after six on purpose, which the DFT code can call a failure.", "run_times": ["relaxations with a learned potential, and not DFT (72 atoms): 26 s on one shared H100.", "search for poses with the learned potential PET-MAD-S 1.6.0 and D3 (72 atoms): 795 s on 16 vCPUs (Intel Xeon).", "r²SCAN+rVV10 first steps from several poses in the DFT code, 4 runs (72 atoms): 331 to 2,276 s each on 8 vCPUs (AMD EPYC, Intel Xeon).", "r²SCAN+rVV10 relaxation, 3 runs (72 atoms): 86 to 265 s each on 8 vCPUs (AMD EPYC).", "r²SCAN+rVV10 single point, 3 runs (72 atoms): 386 to 2,788 s each on 8 vCPUs (AMD EPYC, Intel Xeon).", "rev-vdW-DF2 relaxation, 2 runs (72 atoms): 151 to 209 s each on 8 vCPUs (AMD EPYC, Intel Xeon).", "rev-vdW-DF2 single point, 2 runs (72 atoms): 134 to 216 s each on 8 vCPUs (AMD EPYC, Intel Xeon).", "vdW-DF2 relaxation, 2 runs (72 atoms): 239 to 689 s each on 8 vCPUs (AMD EPYC, Intel Xeon).", "vdW-DF2 single point, 2 runs (72 atoms): 68 to 221 s each on 16 vCPUs (AMD EPYC, Intel Xeon).", "RPBE relaxation, 2 runs (72 atoms): 94 to 200 s each on 8 vCPUs (AMD EPYC).", "RPBE single point, 2 runs (72 atoms): 94 to 140 s each on 8 vCPUs (Intel Xeon)."]}